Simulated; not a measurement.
{"formula": "Sr2Cu2In3", "space_group": "C2/m", "property": "relaxed structure and formation energy", "method": {"name": "r²SCAN", "program": "dft", "known_error": "On alloys and other crystals with few anions or none in our tests, it missed measured formation enthalpies by 0.05 eV per atom and volumes by 1.5% on average. Its competing phases and elements may have used any of our builds. Put on one zero, their energies agreed within 0.13 meV per atom in nine of ten, but about one magnetic run in fifty ended in another state."}, "notes": ["A learned potential took the relaxation's first steps, and DFT finished it. No distortion of lower symmetry was looked for, except any that an order of spins or orbitals brings, so the crystal may be unstable against one.", "The hull is built from a list of measured and predicted phases of these elements, in the same method. Most of those were relaxed by a learned potential and then loosely by DFT, which in a few left the potential's cell as it was.", "In our tests the cohesive energies of 22 transition metals missed by 0.4 eV per atom on average, and a compound carries its elements' errors in proportion.", "The states at the Fermi level are averaged over about 0.1 eV.", "A label such as In1 counts that element's sites, in the structure's order.", "The formation energy is relative to fcc Sr (ferromagnetic in r²SCAN, unlike the real metal; the moments lower that metal by about 8 meV per Sr atom), fcc Cu and tetragonal In.", "Our list of phases has no other structure of this formula, so none was compared."], "structure": {"cell": {"a": 11.529, "b": 4.441, "c": 7.919, "beta": 120.95}, "sites": [["Sr", "4i", 0.3646, 0, 0.2273], ["Cu", "4i", 0.3704, 0, 0.8034], ["In", "2a", 0, 0, 0], ["In", "4i", 0.1442, 0, 0.4449]], "relaxed_in": "r²SCAN", "before_relaxation": {"source": "a calculated one from the Alexandria database", "space_group": "C2/m", "cell": {"a": 11.571, "b": 4.47, "c": 7.994, "beta": 120.09}, "sites": [["Sr", "4i", 0.3637, 0, 0.2245], ["Cu", "4i", 0.3664, 0, 0.801], ["In", "2a", 0, 0, 0], ["In", "4i", 0.141, 0, 0.4454]]}}, "values": {"formation_energy_eV_per_atom": -0.313, "energy_above_hull_meV_per_atom": 115, "cohesive_energy_eV_per_atom": 2.97, "band_gap_eV": 0.0, "states_at_fermi_level_per_eV_per_atom": 0.44, "unenhanced_sommerfeld_coefficient_mJ_per_K2_per_mol_of_atoms": 1.03, "density_g_per_cm3": 6.18, "volume_Å3_per_atom": 24.84, "magnetic_order": "none", "dimensions_of_bonding": 3, "is_polar": false, "nearest_neighbours_Å": {"Cu–In": 2.68, "Sr–Cu": 3.19}, "neighbours": {"Sr": "4 Cu (1 at 3.19, 1 at 3.39 and 2 at 3.41 Å), 8 In at 3.46 to 3.73 Å and 3 Sr (1 at 3.81 and 2 at 3.88 Å)", "Cu": "5 In (2 at 2.68, 1 at 2.69 and 2 at 2.91 Å), 1 Cu at 3.01 Å and 4 Sr (1 at 3.19, 1 at 3.39 and 2 at 3.41 Å)", "In1": "4 Cu at 2.68 Å, 2 In at 3.03 Å and 6 Sr (2 at 3.62 and 4 at 3.67 Å) [icosahedron]", "In2": "3 Cu (1 at 2.69 and 2 at 2.91 Å), 3 In (1 at 3.03 and 2 at 3.07 Å) and 5 Sr (2 at 3.46, 2 at 3.55 and 1 at 3.73 Å)"}, "lowest_mixture_of_other_formulas": [{"formula": "SrIn2", "space_group": "P6_3/mmc", "share_of_atoms": 0.494, "formation_energy_eV_per_atom": -0.621, "structure_is_from": "the Materials Project"}, {"formula": "SrCu13", "space_group": "Fm-3c", "share_of_atoms": 0.308, "formation_energy_eV_per_atom": -0.031, "structure_is_by_analogy": true}, {"formula": "SrIn", "space_group": "Fdd2", "share_of_atoms": 0.198, "formation_energy_eV_per_atom": -0.564, "structure_is_from": "the Materials Project"}], "energy_above_that_mixture_meV_per_atom": 115}, "notes_on_the_results": {"notes": ["No moments survive from a start with parallel spins."]}, "run_times": {"relaxation_and_ground_state": ["The learned potential PET-MAD, first guess at the structure, which DFT may not use (7 atoms): 11 s on 4 vCPUs (AMD EPYC).", "r²SCAN single point, 3 runs (7 atoms): from 11 s (192 k-points, light settings) to 17 s (192 k-points, spin-polarised, light settings) on 4 vCPUs (AMD EPYC), summing to 44 s.", "r²SCAN single point (7 atoms, 525 k-points): 11 s on 16 vCPUs (AMD EPYC).", "r²SCAN relaxation, 2 runs (7 atoms): 11 s (240 k-points, 6 steps) and 12 s (525 k-points, 4 steps) on 16 vCPUs (AMD EPYC).", "r²SCAN single point with band energies (7 atoms, 240 k-points, bands at 346 k-points): 11 s on 16 vCPUs (AMD EPYC).", "Together these used 16 vCPU-minutes."]}}